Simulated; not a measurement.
{"formula": "Co2FeSi", "space_group": "Fm-3m", "property": "relaxed structure and ground state", "method": {"name": "r²SCAN", "program": "ABINIT 10.8.3", "in_general": "The crystal is relaxed with density functional theory in ABINIT, a plane-wave PAW code, using r²SCAN, a meta-GGA functional, with spin. DFT starts from a learned potential's guess (PET-MAD or PET-OMat) where that lies near the starting structure, and from the starting structure too where the guess goes far. A few collinear magnetic orders are tried wherever a moment survives, and the relaxation keeps the starting symmetry unless such an order lowers it. All this is at 0 K, for perfectly ordered crystals, without zero-point energy, spin–orbit coupling, a Hubbard U or long-range dispersion forces. ABINIT's PAW files are the JTH set, which was made with PBE.", "caveats": ["In our tests r²SCAN made most magnetic metals' net moments too large, a few by over half. A weak moment can be several times too large, and even a large one may not be real.", "r²SCAN puts the magnetic metals Cr, Fe and Co too low in energy beside many of their compounds, so one that has been made can seem unstable, most of all where that element is among its competing phases. In our tests, the formation energies of CoSb, Co₂P, Zr₂Co, HfCo₂, FeGe, FeSi and Cr₃Si lay about 0.1 to 0.2 eV per atom above measured ones, but those of Pt's alloys with Cr or Fe (CrPt₃, FePt, FePt₃ and Fe₃Pt) lay about as far below."]}, "notes": ["r²SCAN puts the magnetic metals Cr, Fe and Co too low in energy beside many of their compounds, so one that has been made can seem unstable, most of all where that element is among its competing phases. In our tests, the formation energies of CoSb, Co₂P, Zr₂Co, HfCo₂, FeGe, FeSi and Cr₃Si lay about 0.1 to 0.2 eV per atom above measured ones, but those of Pt's alloys with Cr or Fe (CrPt₃, FePt, FePt₃ and Fe₃Pt) lay about as far below.", "In our tests r²SCAN made most magnetic metals' net moments too large, a few by over half. A weak moment can be several times too large, and even a large one may not be real."], "values": {"volume_Å3_per_atom": 11.0, "density_g_per_cm3": 7.62, "formation_energy_eV_per_atom": -0.416, "band_gap_eV": 0.0, "magnetic_order": "ferromagnetic", "net_spin_moment_μB_per_formula_unit": 5.98, "largest_atomic_spin_moment_μB": 3.1}, "structure": {"cell": {"a": 5.604}, "sites": [["Co", "8c", 0.25, 0.25, 0.25], ["Fe", "4a", 0, 0, 0], ["Si", "4b", 0.5, 0.5, 0.5]], "relaxed_in": "r²SCAN", "starting_structure": "a calculated one from the Materials Project", "before_relaxation": {"space_group": "Fm-3m", "cell": {"a": 5.599}, "sites": [["Co", "8c", 0.25, 0.25, 0.25], ["Fe", "4a", 0, 0, 0], ["Si", "4b", 0.5, 0.5, 0.5]]}}, "notes_on_the_results": {"notes": ["Relaxed Co₂FeSi: space group Fm-3m, 4 atoms in the primitive cell, 11.00 Å³ per atom, 7.62 g/cm³", "Neighbours: Co has 4 Fe at 2.43 Å, 4 Si at 2.43 Å and 6 Co at 2.80 Å. Fe has 8 Co at 2.43 Å and 6 Si at 2.80 Å. Si has 8 Co at 2.43 Å and 6 Fe at 2.80 Å. The shortest Fe–Fe distance is 3.96 Å and Si–Si 3.96 Å.", "Formation energy: −0.416 eV per atom, from ferromagnetic fcc Co (space group Fm-3m, lower in r²SCAN than its usual form), ferromagnetic bcc Fe (space group Im-3m) and Si (space group Fd-3m).", "Magnetism: ferromagnetic, with a net moment of 5.98 μB per formula unit (μ₀M = 1.584 T). The moments within atomic spheres, whose radii are about 0.4 of each atom's shortest bond and so grow with it, are Co 1.53, Fe 3.10 μB.", "This is the lowest state found from seven collinear starts (two more did not converge). On the structure relaxed from parallel spins, rougher runs with fewer k-points give the states these energies in meV per Co or Fe atom, by the share of pairs that are opposed: parallel, 0; 1/4 of Co–Fe at 2.43 Å and 1/3 of Co–Co at 2.80 Å, +161; 1/4 of Co–Fe at 2.43 Å and half of Co–Co at 2.80 Å, +191. With each relaxed and with the full k-points, the best other state of short period lies 184 meV per Co or Fe atom higher. An order that turns over less often, as with two layers up and two down, or unevenly, as with one spin in four, lies closer to parallel spins, at +153 meV per Co or Fe atom with the full k-points, but isn't counted as the best other state. The list leaves out further states, from +274 up.", "Band gap (r²SCAN): none, so it is a metal. The density of states at the Fermi level, averaged over about 0.1 eV, is 0.16 per eV per atom. Its spin polarisation is 73%, in favour of the majority spin. It isn't a half-metal: the minority spin has a gap of 0.72 eV, but the Fermi level lies 0.11 eV above it."]}, "run_times": {"this_calculation": ["ABINIT, r²SCAN single point, 11 runs: from 48 s (4 atoms, 8×8×8 k-mesh, light settings) to 2.7 h (8 atoms, 256 k-points, spin-polarised, light settings) on 16 vCPUs, summing to 8.7 h.", "The learned potential PET-OMat, finite-difference Hessian to precondition DFT's relaxation, 8 runs: from 6 s (4 atoms) to 9 s (8 atoms) on 4 vCPUs, summing to 62 s.", "ABINIT, r²SCAN relaxation, 8 runs (spin-polarised): from 4.9 min (4 atoms, 14×14×14 k-mesh, 2 steps) to 95 min (16 atoms, 108 k-points, 6 steps) on 16 vCPUs, summing to 4.0 h.", "ABINIT, r²SCAN single point, with its SCF unconverged, 4 runs (spin-polarised, light settings): from 22 min (4 atoms, 8×8×8 k-mesh) to 2.1 h (8 atoms, 256 k-points) on 16 vCPUs (Intel Xeon), summing to 4.8 h.", "ABINIT, check of an input that wasn't run, unfinished, 2 runs: 1 to 2 s each on 16 vCPUs (Intel Xeon).", "ABINIT, r²SCAN single point with band energies (4 atoms, 14×14×14 k-mesh, bands at 114 k-points, spin-polarised): 5.9 min on 16 vCPUs (AMD EPYC).", "Together these used 282 vCPU-hours."]}}